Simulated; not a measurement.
{"formula": "BaSr5As4", "space_group": "C2/m", "property": "effective masses", "method": {"name": "r²SCAN+rVV10 without spin–orbit coupling or phonons, as the bare bands' conductivity masses, averaged over each edge's carriers at 300 K", "program": "The DFT code and BoltzTraP2 26.3.1"}, "notes": ["A carrier's mass is the harmonic mean over directions.", "The distance to the next band is the least at one k-point, among the states within 0.1 eV of the edge.", "Values are capped at 50 mₑ. A heavier mass is only rough, and the interpolation's noise can make it far too light.", "Coordinates of k are in the reciprocal axes of the conventional cell."], "caution": "Some of these results are doubtful; see the notes after them.", "structure": {"cell": {"a": 16.491, "b": 5.185, "c": 7.784, "beta": 90.04}, "sites": [["Ba", "2a", 0, 0, 0], ["Sr", "2c", 0, 0, 0.5], ["Sr", "4i", 0.3397, 0, -0.0129], ["Sr", "4i", 0.3404, 0, 0.5194], ["As", "4i", 0.1896, 0, 0.2497], ["As", "4i", 0.4771, 0, 0.256]], "relaxed_in": "r²SCAN+rVV10", "starting_structure": "a calculated one from the Alexandria database"}, "values": {"electron_mass_mₑ": 0.52, "electron_masses_by_direction_mₑ": {"along a": 0.4, "along b": 0.51, "along c": 0.77}, "electron_density_of_states_mass_mₑ": 0.83, "effective_density_of_conduction_states_at_300_K_per_cm3": 1.9e+19, "conduction_bottom_at": "near k = (1, 0.36, 0)", "distance_to_the_next_conduction_band_eV": 1.03, "hole_mass_mₑ": 0.41, "hole_masses_by_direction_mₑ": {"along c": 0.16, "along b": 0.82, "along a": "over 50"}, "hole_density_of_states_mass_mₑ": 1.3, "effective_density_of_valence_states_at_300_K_per_cm3": 3.8e+19, "valence_top_at": "zone-boundary point k = (1, 0, 0)", "distance_to_the_next_valence_band_eV": 0.93}, "ground_state": {"method": "r²SCAN+rVV10", "program": "dft", "energy_above_hull_meV_per_atom": 74, "magnetic_order": "none"}, "notes_on_the_results": {"notes": ["Holes, whose edge lies at the zone-boundary point k = (1, 0, 0): 0.16 mₑ along c, 0.82 along b and 140 along a, with a harmonic mean of 0.41. Their density-of-states mass, with all bands and valleys, is 1.33 mₑ. At the edge's own wavevector, the next band lies 1.03 eV lower. Among the states within 0.1 eV of the edge, that vertical distance falls to about 0.93 eV.", "The gap of these bands, 0.18 eV, is well under HSE06's with spin–orbit coupling, 0.50, so a light band's mass is probably too light.", "The remaining notes are on the crystal's structure and ground state.", "In r²SCAN+rVV10, a gap as narrow as this crystal's is often half the real one, or less."], "on_the_method": {"known_error": "These bands' gap is far from HSE06's, which our tests don't cover, and a light band's mass can then be off by a factor of two or more."}}, "run_times": {"this_property": ["r²SCAN+rVV10 single point with band energies, 6 runs (10 atoms, 72 k-points): from 11 s (bands at 50 k-points) to 23 s (bands at 320 k-points) on 16 vCPUs (AMD EPYC), summing to 1.8 min.", "r²SCAN+rVV10 single point with band energies (10 atoms, 72 k-points, bands at 1 k-point): 13 s on 4 vCPUs (AMD EPYC).", "BoltzTraP2, band interpolation and Boltzmann transport (10 atoms, 2 bands, 775 irreducible k-points): 14 s on 4 vCPUs (AMD EPYC).", "Together these used 30 vCPU-minutes."]}}